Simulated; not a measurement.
{"formula": "Cr(PO4)F", "space_group": "C2/c", "property": "effective masses", "method": {"name": "r²SCAN+U without spin–orbit coupling or phonons, as the bare bands' conductivity masses, averaged over each edge's carriers at 300 K", "program": "The DFT code and BoltzTraP2 26.3.1", "known_error": "Our tests don't cover masses that fail their checks, or that are from a gap under 0.1 eV."}, "notes": ["Carrier masses, by BoltzTraP2 on the DFT code's bands in r²SCAN+U without spin–orbit coupling, whose gap is 0.08 eV. They are averaged over the carriers in all of a band edge's valleys at 300 K, with one relaxation time. Below, k is in the reciprocal axes of the conventional cell. The figures in these notes are only a guide, and aren't given as values.", "These masses can depend strongly on the U, and with the same U two codes differed by a quarter in one of our tests. Real carriers in such a crystal may hop as small polarons, which are left out.", "The remaining notes are on the crystal's structure and ground state.", "r²SCAN+U can choose the wrong magnetic order, or give one to a crystal that really has none."], "caution": "Some of these results are doubtful; see the notes after them.", "values": {"electron_mass_mₑ": null, "hole_mass_mₑ": null}, "structure": {"cell": {"a": 6.629, "b": 7.761, "c": 7.128, "beta": 117.02}, "sites": [["Cr", "4a", 0, 0, 0], ["P", "4e", 0, 0.3295, 0.25], ["O", "8f", 0.083, 0.2177, 0.1201], ["O", "8f", 0.1928, 0.4434, 0.4022], ["F", "4e", 0, 0.9121, 0.25]], "relaxed_in": "r²SCAN+U (U = 1 eV on Cr)", "starting_structure": "a calculated one from the Alexandria database"}, "ground_state": {"method": "r²SCAN+U", "program": "dft", "energy_above_hull_meV_per_atom": 45, "magnetic_order": "ferromagnetic"}, "notes_on_the_results": {"notes": ["Electrons, whose edge lies at a point near k = (0.09, 0, 0.14): 0.78 mₑ along b, 1.18 at 3° from a and 2.36 at 3° from the normal to the ab plane, with a harmonic mean of 1.18. Their density-of-states mass, that of one band with both spins which would hold as many carriers as all their valleys do, is 1.09 mₑ. At the edge's own wavevector, the next band of its spin lies 0.38 eV higher. Among the states within 0.1 eV of the edge, that vertical distance falls to about 0.19 eV. The other spin's edge lies about 2.15 eV higher.", "Holes, whose edge lies at a point near k = (0.08, 0, −0.33): 2.16 mₑ at 2° from the normal to the bc plane, 2.32 along b and 5.91 at 2° from c, with a harmonic mean of 2.82. Their density-of-states mass, that of one band with both spins which would hold as many carriers as all their valleys do, is 2.70 mₑ. At the edge's own wavevector, the next band of its spin lies 0.45 eV lower. Among the states within 0.1 eV of the edge, that vertical distance falls to about 0.07 eV. The other spin's edge lies about 0.50 eV lower.", "With a gap under 0.1 eV the masses are unsure, since a slight error in the levels could close it, or change a light mass greatly.", "The remaining notes are on the crystal's structure and ground state.", "In our tests on oxides of tetravalent or pentavalent Cr, so narrow a gap in r²SCAN with a U was typically a quarter of HSE06's. So it may be several times too narrow, though the only one that we could set against measurement was too wide."]}, "run_times": {"this_property": ["r²SCAN+U single point with band energies, 6 runs (14 atoms, 288 k-points, spin-polarised): from 17 s (bands at 2 k-points) to 29 s (bands at 320 k-points) on 16 vCPUs (AMD EPYC), summing to 2.4 min.", "BoltzTraP2, band interpolation and Boltzmann transport (14 atoms, 5 bands, 616 irreducible k-points): 9 s on 4 vCPUs (AMD EPYC).", "Together these used 39 vCPU-minutes."]}}